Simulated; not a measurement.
{"formula": "Ce3W2N6", "space_group": "I4/mmm", "property": "magnetic ground state among collinear orders", "method": {"name": "r²SCAN", "program": "dft", "known_error": "On compounds of Ce, Yb and the actinides in our tests, it told rightly whether a magnet has a net moment or is an antiferromagnet in 29 of 41, and gave moments to 30 of 43 that have no magnetic order. Its competing phases and elements may have used any of our builds. Put on one zero, their energies agreed within 0.13 meV per atom in nine of ten, but about one magnetic run in fifty ended in another state."}, "notes": ["The moments are spins alone, and a site's is that within a sphere whose radius is about 0.4 of its atom's shortest bond.", "A label such as Ce1 counts that element's sites, in the structure's order.", "The values with spin–orbit coupling rest on a further run, with no atom moved and the spins started along c. All the others leave it out. A small change in Ce's spin doesn't show that the coupling matters little.", "r²SCAN leaves the 4f electron of trivalent Ce at the Fermi level, which can make an insulator a metal. A partly filled 4f shell has several states in r²SCAN, and a calculation can end in one that is up to 0.1 eV per atom above the lowest.", "r²SCAN can give a metal moments that are too large, or that the real one lacks, and can choose the wrong order.", "The moment on Ce is the spin alone, without the orbital moment, which opposes the spin and is usually larger."], "caution": "Some of these results are doubtful; see the notes after them.", "values": {"magnetic_order": "antiferromagnetic", "kind_of_order_is_decided_in_this_method": true, "net_moment_μB_per_formula_unit": 0.0, "site_moments_μB": {"Ce1": [0.75, -0.75], "Ce2": [0.72, -0.72]}, "with_spin_orbit": {"sizes_of_spin_moments_μB": {"Ce": 0.68}}, "without_it_on_the_same_k_points": {"sizes_of_spin_moments_μB": {"Ce": 0.73}}, "list_of_orders": [{"order": "the ground state's order (spins opposed in none of the Ce1–Ce2 pairs at 3.52 Å, half of the Ce2–Ce2 pairs at 3.86 Å, half of the Ce1–Ce1 pairs at 3.97 Å, half of the Ce1–Ce2 pairs at 5.31 Å and all of the Ce2–Ce2 pairs at 5.62 Å)", "energy_meV_per_magnetic_atom": -18.4}, {"order": "spins opposed in all of the Ce1–Ce2 pairs at 3.52 Å, half of the Ce2–Ce2 pairs at 3.86 Å, half of the Ce1–Ce1 pairs at 3.97 Å, half of the Ce1–Ce2 pairs at 5.31 Å and all of the Ce2–Ce2 pairs at 5.62 Å", "energy_meV_per_magnetic_atom": -14.8}, {"order": "spins opposed in all of the Ce1–Ce2 pairs at 3.52 Å, half of the Ce2–Ce2 pairs at 3.86 Å, all of the Ce1–Ce1 pairs at 3.97 Å, none of the Ce1–Ce2 pairs at 5.31 Å and none of the Ce2–Ce2 pairs at 5.62 Å", "energy_meV_per_magnetic_atom": -2.3}, {"order": "parallel spins", "energy_meV_per_magnetic_atom": 0}]}, "structure": {"cell": {"a": 3.971, "c": 19.449}, "sites": [["Ce", "2a", 0, 0, 0], ["Ce", "4e", 0, 0, 0.1818], ["W", "4e", 0, 0, 0.4025], ["N", "4e", 0, 0, 0.3012], ["N", "8g", 0, 0.5, 0.0873]], "relaxed_in": "r²SCAN", "starting_structure": "a calculated one, made by putting other elements into a structure from the Materials Project or the Crystallography Open Database and relaxing it with the learned potential PET-OMat"}, "ground_state": {"method": "r²SCAN", "program": "dft", "energy_above_hull_meV_per_atom": 0}, "notes_on_the_results": {"notes": ["By their coarse meshes of k-points, the list's energies can be several meV off.", "Spins are parallel out to 3.54 Å, and opposed in half of the Ce2–Ce2 pairs at 3.86 Å and in half of the Ce1–Ce1 pairs at 3.97 Å. The pairs that N bridges at over 140° are Ce–N–Ce at 5.32 Å (178°), half opposed; and Ce–N–Ce at 5.62 Å (167°), all opposed.", "This is the lowest state found from 14 collinear starts. The list's distances and energies, per Ce, are from rougher runs with fewer k-points, on the structure to which parallel spins first relaxed. With the two compared states relaxed and with the full k-points, this state lies 14.8 meV per Ce below parallel spins. The list leaves out further states, from +1.8 up.", "Parallel spins gain 10.3 meV per Ce on leaving the crystal's symmetry, under which the electrons share a degenerate level's orbitals equally. That comes from filling some of those orbitals rather than others, together with the distortion, and mostly from the filling if the atoms hardly move. The comparison of the orders allows for it.", "Spin–orbit coupling, which the search of orders leaves out, splits an f shell's levels by itself, so the real crystal may gain nothing by distorting.", "In its magnetic order, a distortion strains the crystal by up to 0.3% and shifts atoms by up to 0.04 Å, which is averaged out in the structure that is given. Before that averaging, Ce2 has 9 N (1 at 2.32 and 8 at 2.69 to 2.86 Å).", "Spin–orbit coupling takes the ground state's density of states at the Fermi level from 0.45 to 0.54 per eV per atom."]}}